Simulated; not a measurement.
{"formula": "Tl2PbP2O7", "space_group": "R32", "property": "effective masses", "method": {"name": "r²SCAN without spin–orbit coupling or phonons, as the bare bands' conductivity masses, averaged over each edge's carriers at 300 K", "program": "The DFT code and BoltzTraP2 26.3.1", "known_error": "Without spin–orbit coupling, masses in compounds of Tl, Pb, Bi, Po or At can be far off, and in our tests on two lead chalcogenides were about four times the measured ones or more."}, "notes": ["A carrier's mass is the harmonic mean over directions.", "The distance to the next band is the least at one k-point, among the states within 0.1 eV of the edge.", "Spin–orbit coupling on its heavy atoms can change the masses markedly.", "Values are capped at 50 mₑ. A heavier mass is only rough, and the interpolation's noise can make it far too light.", "Coordinates of k are in the reciprocal axes of the conventional cell.", "The remaining notes are on the crystal's structure and ground state.", "The gap in r²SCAN is typically 20 to 30% too narrow, by our tests.", "With spin–orbit coupling a gap in r²SCAN is usually too narrow, so it needn't be nearer the real one than the gap without."], "structure": {"cell": {"a": 5.725, "c": 21.507}, "sites": [["Tl", "6c", 0, 0, 0.2005], ["Pb", "3a", 0, 0, 0], ["P", "6c", 0, 0, 0.4248], ["O", "3b", 0, 0, 0.5], ["O", "18f", 0.0442, 0.2763, 0.5933]], "relaxed_in": "r²SCAN", "starting_structure": "a calculated one from the Alexandria database"}, "values": {"electron_mass_mₑ": 0.67, "electron_masses_by_direction_mₑ": {"in the ab plane": 0.45, "along c": "over 50"}, "electron_density_of_states_mass_mₑ": 3.0, "effective_density_of_conduction_states_at_300_K_per_cm3": 1.3e+20, "conduction_bottom_at": "near k = (0.32, 0.32, 0)", "distance_to_the_next_conduction_band_eV": 1.1, "hole_mass_mₑ": 0.69, "hole_masses_by_direction_mₑ": {"in the ab plane": 0.63, "along c": 0.86}, "hole_density_of_states_mass_mₑ": 0.68, "effective_density_of_valence_states_at_300_K_per_cm3": 1.4e+19, "valence_top_at": "zone-boundary point k = (0, 0, 1.5)", "distance_to_the_next_valence_band_eV": 1.29}, "ground_state": {"method": "r²SCAN", "program": "dft", "energy_above_hull_meV_per_atom": 49, "magnetic_order": "none"}, "notes_on_the_results": {"notes": ["Electrons, whose edge lies at a point near k = (0.32, 0.32, 0): 0.45 mₑ in the ab plane and 77 along c, with a harmonic mean of 0.67. Their density-of-states mass, with all bands and valleys, is 3.03 mₑ. At the edge's own wavevector, the next band lies 1.41 eV higher. Among the states within 0.1 eV of the edge, that vertical distance falls to about 1.10 eV."]}, "run_times": {"this_property": ["r²SCAN single point with band energies, 2 runs (12 atoms, 4×4×4 k-mesh): 12 s (bands at 1 k-point) and 21 s (bands at 32 k-points) on 4 vCPUs (Intel Xeon).", "r²SCAN single point with band energies, 4 runs (12 atoms, 4×4×4 k-mesh): from 9 s to 18 s (both of those: bands at 320 k-points) on 16 vCPUs, summing to 56 s.", "BoltzTraP2, band interpolation and Boltzmann transport (12 atoms, 2 bands, 428 irreducible k-points): 3 s on 4 vCPUs (AMD EPYC).", "Together these used 17 vCPU-minutes."]}}